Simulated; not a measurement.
{"subject": "A step of wet etching: the Sc–O bond of Sc(OH)₂(H₂O)–OSi(OH)₃, attacked in water by OH⁻, with 3 further water molecules", "context": "The cluster is a free molecule that stands for one site of a silicate of Sc, with no lattice to hold it. A metal starts with at most four neighbours here, fewer than it has in many solids, and so may react far more easily than its film. Its levels include its uptake of water, which is taken to be fast, so they aren't like for like with a nonmetal's. It can take up only the case's own few waters, which it shares with any second metal, so it may still have too few. The etchant is met in TMAH, KOH and ammonia baths. Clusters and etchants are crossed systematically, so this needn't be a workable etch, and one step's rate isn't a film's etch rate.", "cluster_smiles": "O[Si](O)(O)[O:2][Sc:1]([OH])([OH])<-[OH2]", "etchant_smiles": "[OH-:3]", "numbered_atoms": "1 is the centre, 2 leaves it, and 3 or an atom like it attacks. Protons on N, O, S and halogens are free to move, so the names are of the starting forms.", "total_charge": -1, "method": {"search": "A learned potential (OrbMol-v2), with a correction for the solvent that we fitted to DFT, searched at random for the complexes, intermediates and saddles, with protons passing directly or by way of the other molecules. It kept only paths on which the named etchant breaks the named bond, though a water may bind the centre too, and which leave the cluster's other bonds whole. So an attack by another of the molecules, on another bond or on a capping group may be faster. It also left out structures with a further bridge to a metal, which can be much lower. Most of that search ran on a quicker network that we taught to copy the potential, which then refined the lowest. A second search tried more of the waters on each metal, and other ways of sharing them and their protons, at the minima and saddles of the likelier paths, and a third did so again at those that then seemed to decide the barrier. DFT converged those that seemed clearly lower, and ωB97M-V chose among them. B3LYP-D4 binds each of a metal's ligands about 10 kJ/mol more weakly than ωB97M-V. That, and its liking for H₃O⁺, were then allowed for in choosing those forms, the paths and the side wells. All structures are closed shells, so no path by way of radicals, or of the solid's own electrons and holes, was searched.", "structures_and_vibrations": "B3LYP-D4 in PySCF, in a C-PCM continuum of water with SMD's radii (but at least 2 Å for metals), then converged the lowest candidates, followed each saddle downhill to both its ends by relaxations in short steps, and gave the vibrations, by differences of its forces. Its basis is def2-SVP on H to F, and def2-TZVP on heavier atoms without the main groups' f functions, with diffuse functions on N, chalcogens and halogens. Every structure, vibration and energy here is from DFT or beyond. ", "energies": "Final energies are single points by PySCF, in the def2-TZVPD basis with density fitting, in SMD's continuum of water at 25 °C, with SMD18's radii for Br and I and at least 2 Å for each metal. Elements past Kr have def2's scalar-relativistic core potentials, and there is no other relativity, no spin–orbit coupling and no counterpoise correction. The second continuum is C-PCM, with 1.2 times the van der Waals radii (1.32 Å for H, and at least 2.4 Å for metals) and no surface tensions. The values in a vacuum are on the same structures. There most ions with two or more negative charges don't bind their last electrons, which only the basis holds in. CCSD(T) is a composite estimate of its basis limit in a vacuum, with ωB97M-V's solvation energy added: Hartree–Fock in quadruple zeta, MP2's correlation extrapolated from triple and quadruple zeta (both by PySCF), and Psi4's DLPNO-CCSD(T) less its local MP2 in triple zeta, with its normal cut-offs, but for a tight one on pairs and looser ones on triples. The bases are jun-cc-pV(n+d)Z for H, B to F and Al to Cl, cc-pwCVnZ for the d block, and aug-cc-pwCVnZ less its highest diffuse shell for the heavier p block, with core potentials from Cu on. The d block's outer cores and the heavier p block's d shells are correlated, and other cores are frozen. On 14 small reactions of ours, the local approximation was 0.014 eV (0.6% of their mean size) from canonical CCSD(T) on average, and at most 0.04 eV (3%), and bound every complex a little too weakly.", "charges_and_bond_orders": "Charges, Wiberg's bond orders (both in intrinsic atomic orbitals) and frontier levels are ωB97M-V's in SMD. Atoms are numbered by their lines in that point's own structure, and angles are in degrees.", "free_energies": "A free energy adds to each method's energy the zero-point and thermal terms of a rigid rotor and harmonic oscillator, with Grimme's free-rotor entropy for soft modes, at 1 mol/L. Each state is the lowest arrangement that was found for it, with no symmetry number or entropy of conformers, so values are for one bond. Changes of conformer and of hydrogen bonds, the moves of protons away from an intermediate's centre or within the reactants' and products' complexes, and a metal's uptake of water are all taken to be fast.", "barriers_and_rates": "The barrier is the largest rise in free energy along the path, from the separate reactants, their complex, or any intermediate that is reached before that rise's top. B3LYP-D4, with estimated thermal terms, judges which minima off the path are so reached. But where such a minimum seemed deep enough to raise the barrier, and its way in lay within about 30 kJ/mol of that top, ωB97M-V at 25 °C settles it for all methods. Every method's barrier is along the path that is lowest by ωB97M-V, which needn't be its own lowest. Rates are Eyring's, with no tunnelling or recrossing. The continuum is that of pure water at 25 °C at every temperature, which is a rough stand-in for a hot or concentrated bath, and its own entropy is counted in the energy. Bringing molecules together costs a gas's entropy here, so a barrier from the separate reactants probably grows too fast with temperature, by roughly 15 kJ/mol in 100 K, and these rates give no reliable activation energy."}, "known_errors": "These calculations missed their check against measurements, in every method. On 31 measured rates of molecules in water, ωB97M-V's barriers are 13 kJ/mol (17%) off on average, which is over a hundredfold in rate. It orders 49 of 53 clearly different pairs of molecules' rates rightly, but its differences are about as far off as the measured ones are large. Against 19 etch rates of Si, Ge and their compounds, each taken as one site's barrier, it's 27 kJ/mol (30%) off, and orders only 16 of 21 clear pairs rightly, so it doesn't predict selectivities. Its 22 activation energies are 30 kJ/mol (51%) too low on average. No molecule tested an oxidation, fluoride's attack on Si, or any bond of Si or Ge but Si–O, and nothing tested HfO₂, ZrO₂, a low-k film or any III–V compound but AlN. For metals, ωB97M-V's barriers are 15 kJ/mol (29%) too low on average for eight exchanges on dissolved Al and Ga. Against nine etch rates of metals' oxides they are 44 (54%) too low, and order only 8 of 14 clear pairs rightly. Water's own path also runs in such a bath, so a barrier above water's doesn't mean that this etchant slows the step. In our own tests, three new searches in place of the one, with an earlier and less thorough way of following them up, moved 102 barriers by 4 kJ/mol (6%) on average, 13 of them by over 10, and by at most 26. Converging and vibrating the structures again in a triple-zeta basis on every atom moved 21 smaller cases' barriers by 1.2 kJ/mol (1.4%) on average, and by at most 4. The forces leave out the grid's response. Adding it, on a finer grid, moved 34 structures' free energies by 0.3 kJ/mol on average (0.4% of a typical barrier), and by at most 3.", "separate_reactants": {"about": "The zero of every level is the cluster alone at 1 mol/L, and the etchant together with its waters at 1 mol/L, each in the continuum. Its metal has taken up no more water there, so the other levels include any that it then binds.", "cluster": {"centre": "Sc6", "centre's_charge": 1.48, "centre's_neighbours": [{"atoms": "Sc6–O5", "group": "O(Si), which leaves", "length_ang": 1.986, "bond_order": 0.64, "charge": -1.02, "hydrogen_bonds_accepted": 0}, {"atoms": "Sc6–O7", "group": "OH", "length_ang": 1.944, "bond_order": 0.8, "charge": -0.92, "hydrogen_bonds_accepted": 0, "angle_from_the_leaving_atom": 112}, {"atoms": "Sc6–O8", "group": "OH", "length_ang": 1.941, "bond_order": 0.8, "charge": -0.92, "hydrogen_bonds_accepted": 0, "angle_from_the_leaving_atom": 113}, {"atoms": "Sc6–O9", "group": "OH₂", "length_ang": 2.166, "bond_order": 0.34, "charge": -0.72, "hydrogen_bonds_accepted": 0, "angle_from_the_leaving_atom": 92}], "highest_filled_eV": -10.788, "lowest_empty_eV": 0.459}, "etchant_with_its_waters": {"molecules": "OH⁻ + 3 H₂O", "highest_filled_eV": -9.85}}, "mechanism": "hydrolysis, in which the metal's uptake of water isn't counted as a step of its own", "lowest_path_found": [{"point": "the reactants' complex", "molecules": "ScSiH₈O₈⁻ + 3 H₂O", "free_energy_at_25_C_kJ_per_mol": {"ωB97M-V": -66.6, "PBE0-D3(BJ)": -62.5, "r²SCAN-D4": -71.4, "LC-ωPBE-D3(BJ)": -58.0, "ωB97M-V in C-PCM": -90.1}, "energy_without_thermal_terms_by_ωB97M-V_kJ_per_mol": -151.9, "centre": "Sc6", "centre's_charge": 1.37, "centre's_neighbours": [{"atoms": "Sc6–O5", "group": "O(Si), which leaves", "length_ang": 2.053, "bond_order": 0.53, "charge": -1.02, "hydrogen_bonds_accepted": 1}, {"atoms": "Sc6–O7", "group": "OH", "length_ang": 2.034, "bond_order": 0.62, "charge": -0.9, "hydrogen_bonds_accepted": 1, "angle_from_the_leaving_atom": 89}, {"atoms": "Sc6–O8", "group": "OH", "length_ang": 2.014, "bond_order": 0.62, "charge": -0.92, "hydrogen_bonds_accepted": 1, "angle_from_the_leaving_atom": 112}, {"atoms": "Sc6–O9", "group": "OH", "length_ang": 2.028, "bond_order": 0.63, "charge": -0.9, "hydrogen_bonds_accepted": 1, "angle_from_the_leaving_atom": 127}, {"atoms": "Sc6–O13", "group": "OH₂", "length_ang": 2.285, "bond_order": 0.28, "charge": -0.75, "hydrogen_bonds_accepted": 0, "angle_from_the_leaving_atom": 87}], "imaginary_modes_counted_as_real_per_cm": ["8i"]}, {"point": "saddle 1", "what": "Between the two ends of its descents, Sc6–O5 breaks.", "unstable_mode_per_cm": "79i", "that_mode_mostly_changes": ["O5–Sc6"], "free_energy_at_25_C_kJ_per_mol": {"ωB97M-V": -24.5, "PBE0-D3(BJ)": -21.6, "r²SCAN-D4": -34.4, "LC-ωPBE-D3(BJ)": -17.5, "ωB97M-V in C-PCM": -42.7}, "energy_without_thermal_terms_by_ωB97M-V_kJ_per_mol": -119.7, "centre": "Sc6", "centre's_charge": 1.38, "centre's_neighbours": [{"atoms": "Sc6–O5", "group": "O(Si), which leaves", "length_ang": 3.005, "bond_order": 0.08, "charge": -1.06, "hydrogen_bonds_accepted": 2}, {"atoms": "Sc6–O7", "group": "OH", "length_ang": 1.959, "bond_order": 0.81, "charge": -0.9, "hydrogen_bonds_accepted": 0, "angle_from_the_leaving_atom": 165}, {"atoms": "Sc6–O8", "group": "OH", "length_ang": 2.05, "bond_order": 0.56, "charge": -0.87, "hydrogen_bonds_accepted": 2, "angle_from_the_leaving_atom": 84}, {"atoms": "Sc6–O9", "group": "OH", "length_ang": 2.017, "bond_order": 0.62, "charge": -0.91, "hydrogen_bonds_accepted": 1, "angle_from_the_leaving_atom": 82}, {"atoms": "Sc6–O10", "group": "OH₂", "length_ang": 2.216, "bond_order": 0.3, "charge": -0.78, "hydrogen_bonds_accepted": 0, "angle_from_the_leaving_atom": 55}, {"atoms": "Sc6–O12", "group": "OH₂", "length_ang": 2.237, "bond_order": 0.31, "charge": -0.74, "hydrogen_bonds_accepted": 0, "angle_from_the_leaving_atom": 81}]}, {"point": "the products' complex", "molecules": "ScH₈O₆⁻ + SiH₄O₄ + H₂O", "free_energy_at_25_C_kJ_per_mol": {"ωB97M-V": -57.4, "PBE0-D3(BJ)": -45.9, "r²SCAN-D4": -61.3, "LC-ωPBE-D3(BJ)": -46.1, "ωB97M-V in C-PCM": -77.2}, "energy_without_thermal_terms_by_ωB97M-V_kJ_per_mol": -135.6, "centre": "Sc6", "centre's_charge": 1.32, "centre's_neighbours": [{"atoms": "Sc6–O5", "group": "OH(Si), which leaves", "length_ang": 3.968, "bond_order": 0, "charge": -0.98, "hydrogen_bonds_accepted": 0}, {"atoms": "Sc6–O7", "group": "OH", "length_ang": 2.076, "bond_order": 0.54, "charge": -0.91, "hydrogen_bonds_accepted": 1}, {"atoms": "Sc6–O8", "group": "OH", "length_ang": 2.043, "bond_order": 0.6, "charge": -0.9, "hydrogen_bonds_accepted": 1}, {"atoms": "Sc6–O9", "group": "OH", "length_ang": 2.044, "bond_order": 0.6, "charge": -0.89, "hydrogen_bonds_accepted": 1}, {"atoms": "Sc6–O10", "group": "OH", "length_ang": 2.078, "bond_order": 0.54, "charge": -0.92, "hydrogen_bonds_accepted": 1}, {"atoms": "Sc6–O11", "group": "OH₂", "length_ang": 2.306, "bond_order": 0.26, "charge": -0.74, "hydrogen_bonds_accepted": 0}, {"atoms": "Sc6–O12", "group": "OH₂", "length_ang": 2.32, "bond_order": 0.25, "charge": -0.72, "hydrogen_bonds_accepted": 0}]}], "barrier": {"at_25_C_kJ_per_mol": {"ωB97M-V": 42.0, "PBE0-D3(BJ)": 41.0, "r²SCAN-D4": 36.9, "LC-ωPBE-D3(BJ)": 40.5, "ωB97M-V in C-PCM": 47.3}, "range_over_the_methods_kJ_per_mol": 10.4, "that_range_as_percent_of_ωB97M-V's_barrier": 25, "by_ωB97M-V_it_runs": "from the reactants' complex to saddle 1", "its_parts_by_ωB97M-V_kJ_per_mol": {"energy_in_a_vacuum": 48.0, "the_continuum": -15.7, "zero_point_energy": 1.5, "thermal_enthalpy": -4.9, "minus_T_times_entropy": 13.1}, "the_same_rise_by_the_structures'_B3LYP-D4_kJ_per_mol": 38.4}, "rates": [{"celsius": 25, "barrier_by_ωB97M-V_kJ_per_mol": 42.0, "log10_of_the_rate_per_second_with_1_mol_per_L_of_etchant": {"ωB97M-V": 5.4, "PBE0-D3(BJ)": 5.6, "r²SCAN-D4": 6.3, "LC-ωPBE-D3(BJ)": 5.7, "ωB97M-V in C-PCM": 4.5}}, {"celsius": 80, "barrier_by_ωB97M-V_kJ_per_mol": 44.1, "log10_of_the_rate_per_second_with_1_mol_per_L_of_etchant": {"ωB97M-V": 6.3, "PBE0-D3(BJ)": 6.5, "r²SCAN-D4": 7.1, "LC-ωPBE-D3(BJ)": 6.6, "ωB97M-V in C-PCM": 5.6}}], "net_reaction": {"about": "That bond's reaction with the neutral reagent, between separate molecules in the continuum with no explicit water, each at 1 mol/L but for water, which is pure. Against eight measured equilibria, ωB97M-V's net reactions are 28 kJ/mol (109%) too favourable for the four in which HF replaces a borate's OH, and 6 (47%) off on average for the rest.", "smiles": "O + O[Si](O)(O)[O][Sc]([OH])([OH])<-[OH2] >> O[Si](O)(O)O + [OH][Sc]([OH])([OH])<-[OH2]", "free_energy_at_25_C_kJ_per_mol": {"ωB97M-V": 18.2, "PBE0-D3(BJ)": 20.3, "r²SCAN-D4": 18.1, "LC-ωPBE-D3(BJ)": 20.1, "CCSD(T)": 21.9, "ωB97M-V in C-PCM": 23.1}, "energy_without_thermal_terms_by_ωB97M-V_kJ_per_mol": 45.7}, "starts_in_the_search": 11615, "series": ["M(OH)₂(H₂O)–OSi(OH)₃, in which what changes is the element M", "Sc(OH)₂(H₂O)–OSi(OH)₃ with each etchant"], "structures_ang": {"the separate cluster": ["O -0.132 0.197 2.012", "Si 0.941 1.092 1.107", "O 0.708 2.700 1.350", "O 2.470 0.918 1.681", "O 0.716 0.595 -0.393", "Sc -0.360 -0.673 -1.479", "O 0.755 -2.048 -2.282", "O -1.607 0.225 -2.665", "O -1.371 -1.436 0.277", "H -0.171 0.307 2.974", "H -0.132 3.085 1.061", "H 2.876 0.041 1.634", "H 0.630 -2.492 -3.133", "H -1.900 -0.051 -3.544", "H -2.337 -1.528 0.316", "H -1.086 -0.931 1.083"], "the reactants' complex": ["O -1.018 -3.125 -2.002", "Si -1.155 -1.515 -1.659", "O -0.707 -0.837 -3.089", "O -2.724 -1.182 -1.290", "O -0.212 -1.023 -0.444", "Sc -0.318 0.608 0.798", "O -2.340 0.619 0.574", "O 0.003 2.332 -0.192", "O -0.310 0.614 2.825", "O -0.375 1.846 -2.796", "O 2.072 0.164 3.807", "O 2.331 -1.855 -0.424", "O 1.941 0.399 1.071", "H -1.328 -3.747 -1.328", "H -0.577 0.146 -3.042", "H -2.767 -0.470 -0.580", "H -2.909 1.371 0.783", "H 0.857 2.776 -0.089", "H -0.241 2.054 -1.823", "H -1.136 0.616 3.327", "H -1.179 2.324 -3.047", "H 1.108 0.360 3.591", "H 2.405 0.959 4.248", "H 2.720 -1.699 -1.297", "H 1.364 -1.637 -0.525", "H 2.199 0.286 2.017", "H 2.293 -0.384 0.583"], "saddle 1": ["O 3.353 -0.353 1.874", "Si 2.032 -0.458 0.880", "O 2.576 -0.086 -0.642", "O 1.644 -2.061 0.979", "O 0.785 0.458 1.278", "Sc -1.283 -0.300 -0.767", "O -2.840 -0.333 -1.955", "O 0.287 -0.150 -2.077", "O -0.784 -2.154 -0.150", "O -0.768 1.782 -0.206", "O 0.568 2.453 -2.554", "O -2.610 -0.173 1.029", "O -0.945 -0.222 3.072", "H 3.797 0.505 1.927", "H 1.816 -0.067 -1.284", "H 0.732 -2.224 0.601", "H -2.780 -0.241 -2.916", "H 0.374 -0.830 -2.761", "H -1.433 -2.665 0.354", "H -0.041 1.457 0.437", "H -0.300 2.231 -0.947", "H 0.549 1.455 -2.520", "H 1.496 2.695 -2.414", "H -3.180 0.609 1.097", "H -2.081 -0.210 1.884", "H -0.199 0.012 2.421", "H -0.765 -1.130 3.358"], "the products' complex": ["O -2.602 -1.510 -1.238", "Si -1.672 -1.558 -2.585", "O -2.508 -2.314 -3.785", "O -1.386 -0.059 -3.172", "O -0.283 -2.375 -2.304", "Sc 0.456 0.490 0.339", "O 1.043 -1.388 -0.322", "O -1.492 -0.063 0.607", "O 0.163 1.241 -1.540", "O 0.375 2.275 1.401", "O 1.103 -0.331 2.395", "O 2.705 1.026 0.139", "O 0.302 1.739 3.933", "H -2.217 -0.953 -0.478", "H -2.782 -3.230 -3.636", "H -0.774 0.500 -2.582", "H 1.321 -2.065 0.310", "H -2.100 0.606 0.951", "H -0.133 3.005 1.022", "H 0.922 1.630 -1.997", "H 1.020 2.204 4.387", "H 0.842 0.284 3.128", "H 0.747 -1.202 2.627", "H 3.048 1.699 0.747", "H 3.333 0.288 0.183", "H 0.299 2.099 2.984", "H 0.269 -2.035 -1.514"]}, "run_times": ["search by a learned potential (OrbMol-v2) plus a model of solvation (27 atoms): 673 s on 32 vCPUs (Intel Xeon).", "convergence of saddles, with the descents to their ends, by B3LYP-D4 in C-PCM water, in PySCF (27 atoms): 629 s on 16 vCPUs (AMD EPYC).", "relaxation of the lowest candidates by B3LYP-D4 in C-PCM water, in PySCF, 4 runs (27 atoms): 264 to 479 s each on 16 vCPUs (AMD EPYC, Intel Xeon).", "search by a learned potential (OrbMol-v2) plus a model of solvation, 5 runs (11 to 27 atoms): 147 to 1,033 s each on 16 vCPUs (AMD EPYC, Intel Xeon).", "vibrations by B3LYP-D4 in C-PCM water, in PySCF, 3 runs (27 atoms): 673 to 793 s each on 32 vCPUs (AMD EPYC, Intel Xeon).", "def2-TZVPD single points in PySCF, in four functionals in SMD water, and in ωB97M-V also in C-PCM and a vacuum, 5 runs (27 atoms): 520 to 1,057 s each on 8 vCPUs (AMD EPYC).", "relaxation of the lowest candidates by B3LYP-D4 in C-PCM water, in PySCF (16 atoms): 270 s on 8 vCPUs (Intel Xeon).", "vibrations by B3LYP-D4 in C-PCM water, in PySCF (16 atoms): 265 s on 16 vCPUs (Intel Xeon).", "relaxation of the lowest candidates by B3LYP-D4 in C-PCM water, in PySCF, 4 runs (3 to 11 atoms): 17 to 136 s each on 4 vCPUs (AMD EPYC).", "vibrations by B3LYP-D4 in C-PCM water, in PySCF, 4 runs (3 to 11 atoms): 7 to 135 s each on 4 vCPUs (AMD EPYC).", "search by a learned potential (OrbMol-v2) plus a model of solvation, 3 runs (3 to 10 atoms): 10 to 258 s each on 4 vCPUs (AMD EPYC).", "def2-TZVPD single points in PySCF, in four functionals in SMD water, and in ωB97M-V also in C-PCM and a vacuum, 5 runs (3 to 16 atoms): 18 to 438 s each on 4 vCPUs (AMD EPYC, Intel Xeon)."]}